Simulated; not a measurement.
{"formula": "BPSe4", "space_group": "I-4", "property": "electronic permittivity and Born charges", "method": {"name": "HSE06 perturbation theory, with the ions held, on the structure from r²SCAN", "program": "dft", "known_error": "In our tests of HSE06 on 19 crystals without moments, the electronic permittivity was typically 2% from the measured one, and at worst 35% too low."}, "notes": ["The indices and the reflectance, at normal incidence, hold well below the gap and above the vibrations, and the polarisability is by Clausius and Mossotti's relation. A single permittivity is a mean over directions, and the single index and the reflectance follow from the mean electronic permittivity. The principal indices are listed lowest first, and the birefringence is their spread.", "Tensors have x along a and y in the plane of a and b, and a Born tensor is that of the atom at its site's listed position, with a row for each direction of the field.", "The structure's stability wasn't tested in HSE06.", "The remaining notes are on the crystal's structure and ground state.", "The gap in r²SCAN is typically 20 to 30% too narrow, by our tests."], "structure": {"cell": {"a": 5.707, "c": 8.546}, "sites": [["B", "2a", 0, 0, 0], ["P", "2c", 0, 0.5, 0.25], ["Se", "8g", 0.2113, 0.234, 0.1181]], "relaxed_in": "r²SCAN", "starting_structure": "a calculated one from the Open Quantum Materials Database"}, "values": {"electronic_permittivity": 6.63, "refractive_index": 2.57, "principal_refractive_indices": [2.562, 2.58, 2.58], "birefringence": 0.018, "reflectance_below_the_gap": 0.194, "electronic_polarisability_Å3_per_formula_unit": 21.7, "electronic_permittivity_tensor": [[6.66, 0, 0], [0, 6.66, 0], [0, 0, 6.57]], "born_charges_e": [{"site": "B", "mean": 1.61, "tensor": [[1.75, -0.91, 0], [0.91, 1.75, 0], [0, 0, 1.31]]}, {"site": "P", "mean": 2.37, "tensor": [[2.42, 0.98, 0], [-0.98, 2.42, 0], [0, 0, 2.27]]}, {"site": "Se", "mean": -0.99, "tensor": [[-0.8, -0.08, -0.24], [-0.04, -1.29, -0.31], [-0.2, -0.03, -0.9]]}]}, "ground_state": {"method": "r²SCAN", "program": "dft", "energy_above_hull_meV_per_atom": 22, "magnetic_order": "none"}, "run_times": {"this_property": ["HSE06 single point (6 atoms, 3×3×3 k-mesh): 6 s on 16 vCPUs (AMD EPYC).", "HSE06 DFPT permittivity and Born charges with their ground state (6 atoms, 3×3×3 k-mesh, further k-points of its own for the field's response): 29 s on 16 vCPUs (AMD EPYC).", "Together these used 9.3 vCPU-minutes."]}}